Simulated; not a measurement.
{"formula": "Pb2V2O5(SeO3)2", "space_group": "P-1", "property": "the band gap in LAK, TASK, mTASK or HLE17, semilocal stand-ins for a hybrid", "method": {"name": "a meta-GGA made for gaps, starting from the crystal as relaxed in r²SCAN", "program": "VASP 6.6.1", "settings": {"functional": "TASK"}, "run_in": "TASK", "in_general": "Each meta-GGA is self-consistent on the ground state's structure and magnetic order, without spin–orbit coupling. Against measured gaps, our mean signed errors for s–p semiconductors and for insulators over 4.5 eV were: TASK +0.1 and −0.5 eV, mTASK +0.4 and +0.5, LAK −0.2 and −2.4, HLE17 −0.3 and −1.7, and r²SCAN −0.6 and −2.5. All were low for oxides with empty d shells, and TASK averaged −0.7 in oxides and fluorides. VASP gives the levels, and our own scripts find the band edges. Any check in GPAW calls Libxc through a wrapper of our own for LAK and HLE17, and makes some of its PAW files afresh.", "caveats": ["With Tl, Pb or Bi, TASK's gaps lay 0.9 eV over the measured ones on average in our 15 tests, partly for want of spin–orbit coupling."]}, "notes": ["With Tl, Pb or Bi, TASK's gaps lay 0.9 eV over the measured ones on average in our 15 tests, partly for want of spin–orbit coupling."], "structure": {"cell": {"a": 6.864, "b": 7.191, "c": 9.865, "alpha": 96.62, "beta": 93.55, "gamma": 95.54}, "sites": [["Pb", "2i", 0.1308, 0.4494, 0.2516], ["Pb", "2i", 0.1761, 0.1435, 0.8937], ["V", "2i", 0.333, 0.9433, 0.2474], ["V", "2i", 0.3403, 0.8387, 0.5507], ["Se", "2i", 0.3347, 0.661, 0.9525], ["Se", "2i", 0.3407, 0.4032, 0.5993], ["O", "2i", 0.119, 0.75, 0.9224], ["O", "2i", 0.1204, 0.7327, 0.532], ["O", "2i", 0.1345, 0.7827, 0.2253], ["O", "2i", 0.23, 0.3945, 0.7458], ["O", "2i", 0.2575, 0.1216, 0.1764], ["O", "2i", 0.2659, 0.471, 0.0364], ["O", "2i", 0.3328, 0.0226, 0.4328], ["O", "2i", 0.3666, 0.9745, 0.7078], ["O", "2i", 0.4472, 0.7008, 0.3709], ["O", "2i", 0.4512, 0.819, 0.0893], ["O", "2i", 0.4609, 0.6306, 0.6261]], "relaxed_in": "r²SCAN", "starting_structure": "a measured one from the Crystallography Open Database"}, "values": {"band_gap_in_TASK_in_eV": 2.93, "excess_of_the_least_direct_gap_over_the_band_gap_in_TASK_in_eV": 0.03}, "notes_on_the_results": {"notes": ["Band gap in TASK, by VASP, on the structure that r²SCAN gave: 2.93 eV, indirect, from a point near k = (0.4, 0.11, −0.44) to a point near k = (−0.44, 0.38, 0.39). At their nearest, the two edges' k-points lie 0.30 Å⁻¹ apart. The least direct gap is 2.96 eV, at a point near k = (0.46, 0.33, −0.57). Here k is in the reciprocal axes of the conventional cell.", "Band gap in r²SCAN itself, by our DFT code in the ground state: 2.65 eV, indirect, from a point near k = (0.34, 0.11, −0.43) to a point near k = (−0.44, 0.37, 0.36)."]}, "run_times": {"this_calculation": ["VASP, TASK ground state and band-edge search (34 atoms, 24 k-points): 35 min on 16 vCPUs (Intel Xeon)."]}}